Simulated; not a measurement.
{"formula": "Ba2Pt4AgBi3", "space_group": "P-4m2", "property": "orbital make-up of the electronic states", "method": {"name": "r²SCAN+rVV10, with Löwdin's projections of the states", "program": "our DFT code", "known_error": "In our tests on 61 crystals, our DFT code and VASP agreed within 0.05 eV on a centre and 1 point on a share nine times in ten, but another choice of orbitals often changes a share by 10 to 60% of itself, and typically moves a centre by 0.1 eV, or by 0.3 for an early metal's d and 0.7 for a metal's p."}, "notes": ["Our DFT code projects the states on free atoms' orbitals, made orthogonal by Löwdin's method, and our own script averages over energy, so counts and shares are approximate.", "A shell's centre is the mean energy of the middle 80% of its filled states, over all its element's atoms, and its marks are the means around their 10% and 90% points. Its count includes its share of the bonds, so a formally empty shell has one too.", "Energies are from the Fermi level, and states are counted down to −12 eV, or −17 for Ba 5p, Bi 6s and Bi 6p. A shell may have gaps between its marks, so its centre is a mean and needn't be a level. Weight in a distant band can pull a mark far out, and the centre too.", "Densities of states are of both spins, and are converged to about 5%, except beside narrow peaks and in dips. Those at the Fermi level are averaged over about 0.1 eV, so beside a steep edge they take in its tail.", "The rest of the states lies in shells that aren't named, such as most elements' outer s, or in no orbital, as between the atoms. Most metals' empty p shells aren't projected on, so their neighbours' counts and shares take in part of that weight.", "The empty d shell of Ba is projected on for the shares, and not for the counts.", "The d shell of Ba is wide enough to take in part of the neighbours' states, so its weight at the Fermi level can be too high.", "These states are calculated without spin–orbit coupling, which would split Ba 5p, Bi 6p and Pt 5d."], "values": {"filled_shells": {"Ba 5p": {"electrons_per_atom": 6.0, "centre_eV": -13.58, "lower_mark_eV": -13.8, "upper_mark_eV": -12.9}, "Pt 5d": {"electrons_per_atom": 9.2, "centre_eV": -2.93, "lower_mark_eV": -4.6, "upper_mark_eV": -1.4}, "Ag 4d": {"electrons_per_atom": 9.9, "centre_eV": -4.46, "lower_mark_eV": -5.2, "upper_mark_eV": -2.4}, "Bi 6s": {"electrons_per_atom": 1.8, "centre_eV": -11.38, "lower_mark_eV": -12.5, "upper_mark_eV": -5.8}, "Bi 6p": {"electrons_per_atom": 3.6, "centre_eV": -3.49, "lower_mark_eV": -5.6, "upper_mark_eV": -0.5}}, "states_at_the_fermi_level_per_eV_per_atom": 0.45, "mean_states_per_eV_per_atom_in_ranges_from_the_fermi_level": {"−1.5 to 0 eV": 0.54, "−0.3 to 0 eV": 0.43, "0 to 0.3 eV": 0.46, "0 to 1.5 eV": 0.36}, "shares_at_the_fermi_level_percent": {"Bi 6p": 32, "Pt 5d": 30, "Ba 5d": 19, "Bi 6s": 3, "Ag 4d": 1, "the rest": 15}, "states_at_the_fermi_level_per_eV_per_atom_of_its_element": {"Ba 5d": 0.43, "Pt 5d": 0.34, "Ag 4d": 0.053, "Bi 6s": 0.045, "Bi 6p": 0.48}}, "structure": {"cell": {"a": 4.841, "c": 10.692}, "sites": [["Ba", "2g", 0, 0.5, 0.2522], ["Pt", "1a", 0, 0, 0], ["Pt", "1b", 0.5, 0.5, 0], ["Pt", "2g", 0, 0.5, 0.6212], ["Ag", "1c", 0.5, 0.5, 0.5], ["Bi", "1d", 0, 0, 0.5], ["Bi", "2g", 0, 0.5, 0.8754]], "relaxed_in": "r²SCAN+rVV10", "starting_structure": "a calculated one from the Alexandria database"}, "ground_state": {"method": "r²SCAN+rVV10", "program": "our DFT code", "energy_above_hull_meV_per_atom": 51, "magnetic_order": "none"}, "notes_on_the_results": {"notes": ["Within 1.5 eV of the Fermi level the density of states, per eV and atom and averaged over about 0.1 eV, is highest (0.67) at −1.10 eV. Within 1.5 eV of the Fermi level it is lowest (0.29) at +0.65 eV."]}, "run_times": {"this_property": ["Our DFT code, r²SCAN+rVV10 single point with density of states, 2 runs (10 atoms, 256 k-points, 1,176-point k-mesh for the density of states): 35 to 60 s each on 16 vCPUs.", "Of these, the runs added for the analysis of the shells (methods run: r²SCAN+rVV10) used 16 vCPU-minutes.", "Of these, the runs added for the analysis of the Fermi level (methods run: r²SCAN+rVV10) used 9.3 vCPU-minutes.", "A calculation may also rest on runs that weren't added for it."]}}